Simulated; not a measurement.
{"material": "amorphous Sn₄₉Zn₃₅In₁₆ oxide", "family": "amorphous oxide semiconductors", "design": {"base": "Sn", "second": "Zn", "second_percent": 35, "third": "In", "third_percent": 16, "fourth": null, "fourth_percent": 0}, "nominal_atomic_percent": {"In": 6.23, "O": 61.09, "Sn": 19.07, "Zn": 13.62}, "method": "One cell of this glass, which learned potentials quenched from the melt and DFT then relaxed. One cell's values scatter about the glass's. Springs kept the hot anions from pairing. So fast a quench leaves more disorder than a real glass has, and the composition may really crystallise or unmix. VASP then calculated the cells in r²SCAN+rVV10 at one k-point, without spin. A cell counts as relaxed if no force is over 0.15 eV/Å. A learned potential proposes how the ions follow a strain or a field, and directions in which it slides are pinned. That can leave one cell's modulus a fifth too high. The moduli are Voigt's averages, an upper bound. Neighbours are counted within 1.32 times the cation's usual distance to its three nearest anions, and their means are over the cations. The mean bond length averages each kind of bond's median. The formation energy is from the elements' crystals and molecules, whose runs had their own cutoff and k-meshes, with no correction. The electrons' responses are plain r²SCAN's. The spectrum is of independent electrons on a finer mesh, with the empty bands raised by HSE06's shift. Tauc's line is fitted where α is 30,000 to 200,000 per cm, and no gap is given where it ends well below the cells' lowest transitions. The index is at 633 nm, from ε∞ in a finite field, with that spectrum's dispersion.", "check_against_measurements": {"summary": "Against measurements on dense films and bulk glasses of oxides and oxynitrides, this method's mean error, and its root-mean-square error in a change, were: density 1% low and 5% (45 cases); Young's modulus 18% low and 21% (29 cases); index 1% high and 3% (34 cases); dielectric constant κ 3% low and 37% (76 cases); Tauc gap 13% low and 23% (31 cases, and 1 with no value). Over amorphous materials of all sorts, they were 1% high and 2% for 50 bond lengths, and 1% high and 13% for 53 coordination numbers. No formation energy or thermal conductivity was compared.", "properties": {"density": {"bar": "met", "least_change_taken_as_resolved": "12%"}, "Young's modulus": {"bar": "missed, with an error in a change of 21% (23% among films), against a bar of 11% and 64% for predicting no change", "least_change_taken_as_resolved": "26%"}, "refractive index": {"bar": "missed, with an error in a change of 4.1% among films, against a bar of 3.5% and 19% for predicting no change", "least_change_taken_as_resolved": "7%"}, "dielectric constant κ": {"bar": "missed, with an error in a change of 37% (45% among films), against a bar of 15% and 90% for predicting no change", "least_change_taken_as_resolved": "57%"}, "mean bond length": {"bar": "missed, with an error in a change of 2.7% among films, against a bar of 2% and 22% for predicting no change", "least_change_taken_as_resolved": "4%"}, "mean coordination number": {"bar": "missed, with an error in a change of 13% (15% among films), against a bar of 10% and 69% for predicting no change", "least_change_taken_as_resolved": "17%"}}}, "atoms_in_the_cell": {"In": 6, "O": 60, "Sn": 19, "Zn": 13}, "density_g_per_cm3": 6.051, "youngs_modulus_gpa": 89.717, "mean_coordination": 5.079, "mean_bond_length_angstrom": 2.056, "formation_energy_ev_per_atom": -1.673, "bulk_modulus_gpa": 85.556, "shear_modulus_gpa": 33.85, "failures": [], "structure_from_the_learned_potential": {"cubic_cell_side_angstrom": 10.946, "positions_angstrom": {"In": [[4.303, 5.891, 7.516], [0.342, 4.864, 0.805], [8.864, 9.391, 2.053], [3.761, 0.841, 4.571], [5.48, 4.239, 1.069], [0.974, 3.277, 4.79]], "O": [[2.511, 7.59, 3.91], [9.226, 3.542, 8.981], [2.27, 2.016, 3.763], [6.053, 7.832, 4.854], [8.084, 2.196, 5.098], [10.916, 9.047, 2.665], [2.477, 1.654, 6.174], [4.234, 3.213, 2.335], [8.09, 4.612, 6.146], [10.392, 9.013, 8.463], [8.213, 7.964, 6.252], [1.162, 3.2, 1.646], [1.321, 10.28, 10.145], [9.5, 3.582, 1.274], [2.589, 10.011, 4.838], [7.73, 7.764, 1.646], [10.342, 4.481, 4.098], [8.237, 0.168, 9.61], [10.044, 9.176, 0.142], [1.348, 7.246, 9.618], [5.241, 10.332, 4.986], [4.98, 8.537, 2.712], [6.066, 9.285, 7.453], [3.701, 7.757, 6.449], [4.921, 5.792, 2.655], [2.709, 4.757, 4.331], [4.351, 7.387, 9.368], [4.592, 10.368, 10.224], [2.952, 8.724, 0.863], [6.923, 2.771, 0.103], [10.6, 1.633, 10.494], [7.817, 8.076, 9.614], [5.436, 1.331, 7.726], [7.76, 6.063, 4.054], [6.333, 6.189, 7.855], [8.082, 0.057, 6.522], [3.449, 1.952, 10.944], [0.142, 3.491, 6.878], [9.668, 5.894, 10.915], [1.194, 0.521, 1.626], [8.985, 0.564, 1.525], [10.068, 6.349, 8.124], [2.733, 10.169, 7.945], [8.256, 10.024, 4.022], [4.887, 2.532, 5.334], [3.965, 0.342, 2.418], [6.596, 10.342, 1.199], [6.822, 5.394, 10.914], [6.69, 3.772, 3.143], [1.657, 6.336, 1.334], [4.291, 3.986, 8.438], [0.581, 7.639, 5.751], [2.323, 5.388, 7.143], [1.052, 4.239, 9.766], [10.904, 10.428, 5.497], [10.394, 1.755, 3.72], [10.83, 0.801, 7.992], [3.787, 5.128, 0.067], [5.26, 5.337, 5.591], [2.31, 2.052, 8.685]], "Sn": [[4.799, 4.129, 4.081], [0.923, 9.0, 4.366], [8.411, 4.224, 10.654], [7.421, 0.908, 0.327], [7.012, 9.527, 5.671], [7.043, 6.302, 6.013], [2.963, 0.416, 9.677], [9.701, 7.553, 9.809], [4.111, 8.632, 4.669], [4.638, 9.857, 1.242], [9.296, 0.584, 4.92], [2.964, 6.958, 10.817], [3.929, 2.485, 7.244], [2.733, 1.894, 1.861], [8.416, 4.041, 4.185], [10.584, 1.819, 1.677], [0.219, 2.653, 8.736], [6.456, 7.094, 2.919], [10.274, 10.737, 9.664]], "Zn": [[2.789, 5.975, 2.809], [0.977, 5.703, 8.381], [1.113, 9.561, 1.122], [1.467, 8.876, 8.632], [9.525, 4.604, 7.316], [2.101, 6.382, 5.556], [3.03, 3.677, 9.936], [6.799, 1.678, 6.474], [7.282, 9.72, 8.745], [4.296, 8.937, 7.964], [9.993, 7.879, 6.789], [6.351, 6.845, 9.647], [1.327, 0.223, 6.734]]}}, "structure_relaxed_by_dft": {"cubic_cell_side_angstrom": 10.927, "positions_angstrom": {"In": [[4.31, 5.88, 7.523], [0.318, 4.874, 0.847], [8.861, 9.373, 2.058], [3.751, 0.837, 4.573], [5.466, 4.224, 1.063], [0.989, 3.277, 4.799]], "O": [[2.511, 7.581, 3.892], [9.199, 3.545, 8.974], [2.265, 2.012, 3.757], [6.043, 7.806, 4.831], [8.049, 2.187, 5.079], [10.899, 8.991, 2.663], [2.456, 1.688, 6.16], [4.221, 3.198, 2.328], [8.074, 4.588, 6.112], [10.38, 9.01, 8.442], [8.21, 7.938, 6.21], [1.161, 3.193, 1.633], [1.336, 10.278, 10.112], [9.452, 3.58, 1.305], [2.581, 9.996, 4.843], [7.724, 7.752, 1.628], [10.345, 4.471, 4.057], [8.233, 0.185, 9.6], [10.04, 9.167, 0.148], [1.334, 7.232, 9.598], [5.24, 10.312, 4.965], [4.97, 8.506, 2.687], [6.06, 9.251, 7.427], [3.696, 7.73, 6.436], [4.904, 5.776, 2.648], [2.708, 4.741, 4.34], [4.345, 7.371, 9.357], [4.6, 10.332, 10.184], [2.945, 8.709, 0.85], [6.898, 2.769, 0.098], [10.575, 1.637, 10.486], [7.812, 8.092, 9.588], [5.372, 1.303, 7.72], [7.757, 6.04, 4.02], [6.348, 6.173, 7.843], [8.053, 0.054, 6.536], [3.462, 1.935, 10.924], [0.135, 3.501, 6.871], [9.639, 5.892, 10.904], [1.182, 0.511, 1.632], [8.963, 0.566, 1.533], [10.045, 6.346, 8.11], [2.73, 10.157, 7.907], [8.245, 10.013, 4.02], [4.891, 2.526, 5.335], [3.946, 0.324, 2.413], [6.582, 10.324, 1.205], [6.803, 5.402, 10.907], [6.678, 3.758, 3.119], [1.647, 6.336, 1.342], [4.32, 3.982, 8.454], [0.599, 7.621, 5.761], [2.339, 5.341, 7.144], [1.039, 4.24, 9.774], [10.876, 10.396, 5.492], [10.375, 1.746, 3.73], [10.802, 0.816, 7.968], [3.778, 5.123, 0.072], [5.251, 5.318, 5.584], [2.298, 2.068, 8.676]], "Sn": [[4.794, 4.113, 4.068], [0.924, 8.972, 4.362], [8.387, 4.226, 10.645], [7.404, 0.907, 0.332], [7.004, 9.499, 5.653], [7.035, 6.283, 5.99], [2.984, 0.421, 9.631], [9.692, 7.548, 9.794], [4.108, 8.613, 4.655], [4.631, 9.835, 1.229], [9.273, 0.588, 4.938], [2.946, 6.943, 10.798], [3.909, 2.515, 7.234], [2.723, 1.88, 1.854], [8.417, 4.026, 4.151], [10.562, 1.82, 1.689], [0.211, 2.66, 8.732], [6.45, 7.07, 2.895], [10.268, 10.728, 9.647]], "Zn": [[2.785, 5.956, 2.808], [0.969, 5.679, 8.356], [1.111, 9.537, 1.116], [1.473, 8.856, 8.603], [9.488, 4.603, 7.306], [2.122, 6.369, 5.562], [3.012, 3.67, 9.932], [6.745, 1.665, 6.452], [7.281, 9.739, 8.703], [4.295, 8.927, 7.959], [9.98, 7.886, 6.782], [6.35, 6.86, 9.632], [1.325, 0.229, 6.712]]}}, "run_times": ["melt and quench on the learned potential PET-MAD-S 1.6 (with VASP's single points, to correct its pressure), 6 runs (98 to 100 atoms): 2,343 to 5,719 s each on 16 vCPUs (AMD EPYC, Intel Xeon).", "r²SCAN+rVV10 relaxation in VASP, 6 runs (98 to 100 atoms): 867 to 1,648 s each on 16 vCPUs (AMD EPYC, Intel Xeon).", "r²SCAN response to a field in VASP, 4 runs (98 to 100 atoms): 1,353 to 3,338 s each on 16 vCPUs (AMD EPYC, Intel Xeon).", "r²SCAN+rVV10 force constants in VASP, 4 runs (98 to 100 atoms): 2,116 to 5,347 s each on 16 vCPUs (AMD EPYC, Intel Xeon).", "r²SCAN+rVV10 elastic constants in VASP, 6 runs (98 to 100 atoms): 3,277 to 10,489 s each on 16 vCPUs (AMD EPYC, Intel Xeon).", "HSE06 levels in VASP, 4 runs (98 to 100 atoms): 279 to 477 s each on 16 vCPUs (AMD EPYC, Intel Xeon).", "r²SCAN optical spectrum in VASP, 4 runs (98 to 100 atoms): 1,717 to 1,903 s each on 16 vCPUs (AMD EPYC, Intel Xeon)."]}